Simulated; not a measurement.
{"formula": "NaCe3GeS7", "space_group": "P6_3", "property": "a calculation that gave no result", "of": {"calculation": "the electrons' response", "settings": {"functional": "hse06"}}, "method": {"name": "the electrons' response in HSE06, for the crystal as relaxed in r²SCAN", "program": "dft"}, "notes": ["The remaining notes are on the crystal's structure and ground state.", "r²SCAN leaves the 4f electron of trivalent Ce at the Fermi level, which can make an insulator a metal. A partly filled 4f shell has several states in r²SCAN, and a calculation can end in one that is up to 0.1 eV per atom above the lowest.", "r²SCAN can choose the wrong magnetic order, or give one to a crystal that really has none."], "caution": "The crystal's structure or ground state is in some doubt; see the notes after the results.", "structure": {"cell": {"a": 10.347, "c": 5.877}, "sites": [["Na", "2a", 0, 0, 0], ["Ce", "6c", 0.1278, 0.3603, 0.2699], ["Ge", "2b", "1/3", "2/3", 0.8541], ["S", "2b", "1/3", "2/3", 0.4815], ["S", "6c", 0.0907, 0.2562, 0.748], ["S", "6c", 0.1081, 0.587, 0.0053]], "relaxed_in": "r²SCAN", "starting_structure": "a calculated one from the Materials Project"}, "ground_state": {"method": "r²SCAN", "program": "dft", "energy_above_hull_meV_per_atom": 2, "magnetic_order": "ferromagnetic", "kind_of_order_is_decided_in_this_method": false}, "notes_on_the_results": {"notes": ["It was stopped before it finished.", "The remaining notes are on the crystal's structure and ground state.", "The magnetic order is undecided, since the lowest states are too close to rank with confidence.", "Beside the open 4f shell of trivalent Ce, the gap in r²SCAN usually opens at the 4f levels, and one of this size was typically a third of HSE06's in our tests."]}, "run_times": {"this_calculation": ["HSE06 single point (24 atoms, 36 k-points, spin-polarised): 3.6 h on 16 vCPUs (Intel Xeon).", "HSE06 DFPT permittivity and Born charges with their ground state, unfinished (24 atoms, 36 k-points, spin-polarised): 10 h on 32 vCPUs (Intel Xeon).", "Together these used 378 vCPU-hours."]}}